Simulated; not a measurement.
{"formula": "SrHPO3·H2O", "space_group": "P2_1/c", "property": "effective masses", "method": {"name": "r²SCAN+rVV10 without spin–orbit coupling or phonons, as the bare bands' conductivity masses, averaged over each edge's carriers at 300 K", "program": "The DFT code and BoltzTraP2 26.3.1", "known_error": "We have no test on bands as narrow as its holes', whose masses depend strongly on the functional, and whose real carriers often hop as small polarons, while in our tests the electrons' masses of 12 semiconductors were 8% off HSE06's."}, "notes": ["The layers lie in the bc plane.", "A carrier's mass is the harmonic mean over directions.", "The distance to the next band is the least at one k-point, among the states within 0.1 eV of the edge.", "Coordinates of k are in the reciprocal axes of the conventional cell.", "The remaining notes are on the crystal's structure and ground state.", "The gap in r²SCAN+rVV10 is typically 20 to 30% too narrow, by our tests."], "values": {"electron_mass_mₑ": 1.6, "electron_masses_by_direction_mₑ": {"at 4° from the normal to the ab plane": 1.1, "along b": 1.8, "at 4° from a": 3.0}, "electron_mass_within_layers_mₑ": 1.4, "electron_density_of_states_mass_mₑ": 1.8, "effective_density_of_conduction_states_at_300_K_per_cm3": 6.3e+19, "conduction_bottom_at": "Γ", "distance_to_the_next_conduction_band_eV": 0.44, "hole_mass_mₑ": 8.8, "hole_masses_by_direction_mₑ": {"at 6° from c": 5.1, "along b": 8.8, "at 6° from the normal to the bc plane": 31}, "hole_mass_within_layers_mₑ": 6.5, "hole_density_of_states_mass_mₑ": 8.7, "effective_density_of_valence_states_at_300_K_per_cm3": 6.4e+20, "valence_top_at": "zone-boundary point k = (0.5, 0, 0)", "distance_to_the_next_valence_band_eV": 0.0}, "structure": {"cell": {"a": 7.387, "b": 7.031, "c": 8.178, "beta": 107.97}, "sites": [["Sr", "4e", 0.1284, 0.1464, 0.3414], ["H", "4e", 0.3052, 0.0476, 0.7242], ["H", "4e", 0.4001, 0.7453, 0.5005], ["H", "4e", 0.4942, 0.1233, 0.7022], ["P", "4e", 0.2302, 0.6599, 0.5069], ["O", "4e", 0.0725, 0.6891, 0.9564], ["O", "4e", 0.1818, -0.0017, 0.8716], ["O", "4e", 0.269, 0.5905, 0.6904], ["O", "4e", 0.3546, 0.1319, 0.6522]], "relaxed_in": "r²SCAN+rVV10", "starting_structure": "a measured one from the Crystallography Open Database"}, "ground_state": {"method": "r²SCAN+rVV10", "program": "dft", "energy_above_hull_meV_per_atom": 28, "magnetic_order": "none"}, "run_times": {"this_property": ["r²SCAN+rVV10 single point with band energies, 5 runs (36 atoms, 24 k-points): from 10 s (bands at 48 k-points) to 34 s (bands at 320 k-points) on 16 vCPUs (AMD EPYC), summing to 2.0 min.", "BoltzTraP2, band interpolation and Boltzmann transport (36 atoms, 7 bands, 553 irreducible k-points): 6 s on 4 vCPUs (AMD EPYC).", "Together these used 32 vCPU-minutes."]}}